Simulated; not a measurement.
{"formula": "RbPbAlTe3", "space_group": "Cmcm", "property": "orbital make-up of the electronic states", "method": {"name": "r²SCAN+rVV10, with Löwdin's projections of the states", "program": "our DFT code", "known_error": "In our tests on 61 crystals, our DFT code and VASP agreed within 0.05 eV on a centre and 1 point on a share nine times in ten, but another choice of orbitals often changes a share by 10 to 60% of itself, and typically moves a centre by 0.1 eV, or by 0.3 for an early metal's d and 0.7 for a metal's p."}, "notes": ["Our DFT code projects the states on free atoms' orbitals, made orthogonal by Löwdin's method, and our own script averages over energy, so counts and shares are approximate.", "A shell's centre is the mean energy of the middle 80% of its filled states, over all its element's atoms, and its marks are the means around their 10% and 90% points. Its count includes its share of the bonds, so a formally empty shell has one too.", "Energies are from the valence-band top, and states are counted down to −17 eV. A shell may have gaps between its marks, so its centre is a mean and needn't be a level. Weight in a distant band can pull a mark far out, and the centre too.", "The shares of the highest filled and the lowest empty state are means over any states that are degenerate with them. Those within 0.3 eV can differ, since a flatter band nearby can outweigh that state.", "The rest of the states lies in shells that aren't named, such as most elements' outer s, or in no orbital, as between the atoms. At the lowest empty state it is so large that the named shells are a poor description. Most metals' empty p shells aren't projected on, so their neighbours' counts and shares take in part of that weight.", "These states are calculated without spin–orbit coupling, which would split Pb 6p, Rb 4p and Te 5p.", "The remaining notes are on the crystal's structure and ground state.", "Without spin–orbit coupling, the gap in r²SCAN+rVV10 of a compound of Pb, Bi or Po can be far wider than the real one, as it is in PbTe and Bi₂Te₃.", "With spin–orbit coupling a gap in r²SCAN+rVV10 is usually too narrow, so it needn't be nearer the real one than the gap without."], "structure": {"cell": {"a": 4.44, "b": 16.053, "c": 12.272}, "sites": [["Rb", "4c", 0, 0.2627, 0.25], ["Pb", "4a", 0, 0, 0], ["Al", "4c", 0, 0.5505, 0.25], ["Te", "4c", 0, 0.9467, 0.25], ["Te", "8f", 0, 0.3639, 0.5717]], "relaxed_in": "r²SCAN+rVV10", "starting_structure": "a calculated one from the Open Quantum Materials Database"}, "values": {"filled_shells": {"Rb 4p": {"electrons_per_atom": 6.0, "centre_eV": -11.51, "lower_mark_eV": -11.8, "upper_mark_eV": -11.2}, "Pb 6s": {"electrons_per_atom": 2.0, "centre_eV": -7.31, "lower_mark_eV": -10.1, "upper_mark_eV": -1.3}, "Pb 6p": {"electrons_per_atom": 1.8, "centre_eV": null, "lower_mark_eV": null, "upper_mark_eV": -1.5}, "Al 3p": {"electrons_per_atom": 1.8, "centre_eV": null, "lower_mark_eV": null, "upper_mark_eV": -1.8}, "Te 5s": {"electrons_per_atom": 1.7, "centre_eV": -10.78, "lower_mark_eV": -12.0, "upper_mark_eV": -7.2}, "Te 5p": {"electrons_per_atom": 4.6, "centre_eV": -2.15, "lower_mark_eV": -4.6, "upper_mark_eV": -0.8}}, "shares_within_0.3_eV_of_the_valence_band_top_percent": {"Te 5p": 80, "Pb 6s": 14, "Al 3p": 2, "Pb 6p": 1, "the rest": 2}, "shares_within_0.3_eV_of_the_conduction_band_bottom_percent": {"Pb 6p": 48, "Te 5p": 9, "Al 3p": 8, "Te 5s": 2, "the rest": 33}, "shares_of_the_highest_filled_state_percent": {"Te 5p": 81, "Pb 6s": 16, "Al 3p": 2, "the rest": 2}, "shares_of_the_lowest_empty_state_percent": {"Pb 6p": 39, "Al 3p": 12, "Te 5p": 8, "the rest": 40}}, "ground_state": {"method": "r²SCAN+rVV10", "program": "our DFT code", "energy_above_hull_meV_per_atom": 41, "magnetic_order": "none"}, "notes_on_the_results": {"notes": ["Part of Pb 6p lies far down, among the s bands, which pull its lower mark down to −10.4 eV, and can pull its centre too, which comes out at −3.45 eV, so neither is given as a value.", "Part of Al 3p lies far down, among the s bands, which pull its lower mark down to −11.3 eV, and can pull its centre too, which comes out at −5.11 eV, so neither is given as a value.", "The highest energy at which Rb 4p holds most of the states is −11.31 eV, with no empty range between that and the next filled states."]}, "run_times": {"this_property": ["Our DFT code, r²SCAN+rVV10 single point with density of states (12 atoms, 147 k-points, 845-point k-mesh for the density of states): 55 s on 16 vCPUs (Intel Xeon)."]}}